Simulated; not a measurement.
{"material": "Fm-3m Pt(100) on Fm-3m NdTe(100)", "family": "joints between two conductors", "design": {"substrate": "NdTe", "film": "Pt", "fit": 1}, "method": "One abrupt interface between two stoichiometric slabs in vacuum, at 0 K, with the film strained to the substrate. Indices are on the axes of each space group's standard setting. Each crystal was relaxed beforehand in r²SCAN+rVV10 in VASP. The learned potential PET-MAD ranked its faces and endings, and with D3 chose the arrangement, and but for magnetic metals and some other magnets set the film's thinning and inner displacements and each slab's far face, which DFT holds as they are. r²SCAN+rVV10 in our DFT code (PAW, 480 eV, dipole correction) relaxed up to 6 Å on each side of the interface, and the same atoms of each slab alone, for up to three pairs of endings. The values are those of the pair with the highest work of separation less the cost of its two cuts, which is the potential's less what the bare slabs gain in DFT.", "check_against_measurements": {"summary": "The works were compared with published values for 30 pairs. The 6 pairs of solid elements, whose values rest on estimated surface energies, were 0.27 J/m² off (root mean square), but the 24 of a metal on a carbide, nitride or boride, mostly measured as liquid drops and then raised by 28% (the median by which the solid metals' calculated surface energies exceed their liquids' measured surface tensions), were 1.3 J/m² too high on average, and their differences hardly beat predicting none (1.15 against 1.26 J/m²). The work functions of 41 faces, nearly all of elements, were 0.31 eV off, and 0.11 eV too low on average. Works between other compounds, and the distance, are unchecked. About a fifth of the library was added after this comparison: most of its magnets, ordered alloys and semimetals, every crystal of over 24 atoms, and those with Pr, Nd or a noble gas.", "properties": {"work of separation": {"bar": "missed, with an error in a change of 1.18 J/m², against a bar of 0.45 and 1.44 for predicting no change", "least_change_taken_as_resolved": "1.45 J/m²"}, "contact potential": {"bar": "missed, with an error in a change of 0.41 eV, against a bar of 0.30 and 0.82 for predicting no change", "least_change_taken_as_resolved": "0.45 eV"}}}, "warnings": ["The 4f electrons of Nd are held in the core, as for a trivalent atom, by pslibrary's PAW files with an added f projector that was set by agreement with VASP.", "Nothing tests how far the two crystals would react in time, or whether this interface could be grown. Other faces, endings or oxygen contents can give very different values."], "substrate": {"formula": "NdTe", "space_group": "Fm-3m", "lattice_lengths_A": [6.339, 6.339, 6.339], "face": "(100)", "cells_in_the_ending": 1, "outer_planes_before_relaxing": "NdTe, NdTe at 3.2 Å", "on_the_relaxed_bare_face": "each element's outermost atom lies at a depth of 0.0 Å for Te and 0.5 Å for Nd", "bare_work_function_eV": 3.08}, "film": {"formula": "Pt", "space_group": "Fm-3m", "lattice_lengths_A": [3.935, 3.935, 3.935], "face": "(100)", "cells_in_the_ending": 1, "outer_planes_before_relaxing": "Pt, Pt at 2.0 Å", "note": "The lattice lengths are the unstrained crystal's, and the bare levels the strained film's.", "bare_work_function_eV": 5.82}, "fit": "13 cells of Pt(100) on 5 of NdTe(100), with [05-1] along [01-3], in 100.5 Å² and 118 atoms; the film is strained by −0.1% and −0.1% in the plane and +0.3% along its normal", "values": {"work_of_separation_J_per_m2": 3.1, "shortest_distance_across_A": 2.6, "contact_potential_eV": 2.74}, "standard_errors": {}, "definitions": {"work_of_separation_J_per_m2": "The energy to part the interface into two relaxed slabs, with the film still strained.", "shortest_distance_across_A": "The shortest distance between an atom of the substrate and one of the film.", "contact_potential_eV": "The film's work function less the substrate's, on the bare faces that join."}, "search": ["the learned potential PET-MAD, with D3's dispersion, relaxed 32 placings, and has a work of separation of 2.99 J/m² for this one", "NdTe ends, before relaxing and in one cell of its face, in NdTe, NdTe at 3.2 Å", "the potential has no spin, and was given La in place of Nd"], "other_endings": [], "bonding": "shortest distance across 2.60 Å (Pt–Nd, the film's atom first); contacts within 1.17 times their covalent radii and 0.7 Å of both atoms' shortest: Pt–Nd 16.9 per nm² at 2.60–3.39 Å, Pt–Te 4.0 per nm² at 2.75 Å", "structure": {"cell_A": [[4.482, 8.965, 0.0], [-8.965, 4.482, 0.0], [0.0, 0.0, 35.84]], "symbols": "Nd Te Nd Te Nd Te Nd Te Nd Te Nd Te Nd Te Nd Te Nd Te Nd Te Nd Te Nd Te Nd Te Nd Te Nd Te Nd Te Nd Te Nd Te Nd Te Nd Te Pt Pt Pt Pt Pt Pt Pt Pt Pt Pt Pt Pt Pt Pt Pt Pt Pt Pt Pt Pt Pt Pt Pt Pt Pt Pt Pt Pt Pt Pt Pt Pt Pt Pt Pt Pt Pt Pt Pt Pt Pt Pt Pt Pt Pt Pt Pt Pt Pt Pt Pt Pt Pt Pt Pt Pt Pt Pt Pt Pt Pt Pt Pt Pt Pt Pt Pt Pt Pt Pt Pt Pt Pt Pt Pt Pt Pt Pt", "substrate_atoms": 40, "positions_from_the_learned_potential_A": [[-2.24, 6.72, 7.11], [-4.48, 4.48, 6.65], [-4.48, 4.48, 10.02], [-2.24, 6.72, 10.2], [-2.27, 6.73, 13.36], [-4.48, 4.48, 13.4], [-4.63, 4.51, 17.12], [-2.23, 6.67, 16.55], [-2.24, 11.21, 7.11], [-4.48, 8.96, 6.65], [-4.48, 8.96, 10.02], [-2.24, 11.2, 10.2], [-2.25, 11.22, 13.36], [-4.49, 8.98, 13.4], [-4.54, 8.84, 17.12], [-2.31, 11.17, 16.55], [-6.72, 6.72, 7.11], [-8.96, 4.48, 6.65], [-4.48, 13.44, 10.02], [-6.72, 6.72, 10.2], [-6.74, 6.72, 13.26], [4.46, 8.95, 13.4], [0.0, 0.12, 17.13], [-6.75, 6.72, 16.3], [2.25, 6.72, 7.11], [0.0, 4.48, 6.65], [0.0, 4.48, 10.02], [2.24, 6.72, 10.2], [2.21, 6.72, 13.36], [-0.03, 4.49, 13.4], [0.1, 4.44, 17.13], [2.26, 6.75, 16.55], [-2.24, 2.24, 7.11], [0.0, 8.96, 6.65], [0.0, 8.96, 10.02], [-2.24, 2.24, 10.2], [-2.25, 2.23, 13.36], [-0.01, 8.96, 13.4], [-0.03, 8.96, 17.01], [-2.3, 2.28, 16.55], [1.86, 8.44, 29.19], [3.75, 7.92, 27.27], [1.86, 8.44, 25.31], [3.75, 7.92, 23.34], [1.87, 8.45, 21.37], [3.75, 7.9, 19.46], [-1.59, 3.27, 29.19], [0.31, 2.75, 27.27], [-1.59, 3.27, 25.31], [0.31, 2.74, 23.34], [-1.57, 3.23, 21.37], [0.32, 2.71, 19.38], [0.48, 10.85, 29.19], [-2.11, 1.37, 27.27], [0.48, 10.85, 25.31], [-2.11, 1.38, 23.35], [0.46, 10.87, 21.37], [-2.1, 1.37, 19.18], [-0.56, 7.06, 29.19], [1.34, 6.54, 27.27], [-0.56, 7.06, 25.31], [1.35, 6.54, 23.35], [-0.54, 7.04, 21.37], [1.33, 6.54, 19.19], [-2.97, 5.68, 29.19], [-1.07, 5.16, 27.27], [-2.97, 5.68, 25.31], [-1.08, 5.16, 23.35], [-3.0, 5.71, 21.38], [-1.1, 5.17, 19.47], [-5.38, 4.3, 29.19], [-3.49, 3.78, 27.27], [-5.38, 4.3, 25.31], [-3.49, 3.78, 23.35], [-5.38, 4.28, 21.36], [-3.46, 3.78, 19.47], [-3.32, 11.88, 29.19], [-1.42, 11.37, 27.27], [-3.32, 11.89, 25.31], [-1.43, 11.36, 23.35], [-3.29, 11.91, 21.37], [-1.41, 11.37, 19.19], [-1.94, 9.47, 29.19], [-0.04, 8.95, 27.27], [-1.94, 9.47, 25.31], [-0.04, 8.95, 23.34], [-1.96, 9.46, 21.37], [-0.04, 8.96, 19.57], [-4.35, 8.09, 29.19], [-2.45, 7.57, 27.27], [-4.35, 8.09, 25.31], [-2.45, 7.57, 23.35], [-4.33, 8.1, 21.36], [-2.46, 7.58, 19.2], [-6.76, 6.71, 29.19], [-4.87, 6.2, 27.27], [-6.76, 6.71, 25.31], [-4.87, 6.2, 23.34], [-6.77, 6.72, 21.37], [-4.88, 6.24, 19.38], [-0.21, 0.85, 29.19], [-7.28, 4.82, 27.27], [-0.21, 0.85, 25.31], [-7.28, 4.82, 23.34], [-0.24, 0.84, 21.36], [-7.24, 4.83, 19.38], [-5.73, 10.51, 29.19], [-3.83, 9.99, 27.27], [-5.73, 10.51, 25.31], [-3.84, 9.99, 23.35], [-5.76, 10.48, 21.37], [-3.83, 10.01, 19.47], [0.82, 4.64, 29.19], [-6.25, 8.61, 27.27], [0.82, 4.64, 25.31], [-6.25, 8.61, 23.34], [0.81, 4.67, 21.36], [-6.29, 8.6, 19.38]], "relaxed_positions_A": [[-2.24, 6.72, 7.11], [-4.48, 4.48, 6.65], [-4.48, 4.48, 10.02], [-2.24, 6.72, 10.2], [-2.26, 6.73, 13.37], [-4.48, 4.48, 13.35], [-4.72, 4.49, 17.07], [-2.2, 6.61, 16.53], [-2.24, 11.21, 7.11], [-4.48, 8.96, 6.65], [-4.48, 8.96, 10.02], [-2.24, 11.2, 10.2], [-2.24, 11.2, 13.37], [-4.49, 8.97, 13.35], [-4.52, 8.75, 17.08], [-2.37, 11.14, 16.53], [-6.72, 6.72, 7.11], [-8.96, 4.48, 6.65], [-4.48, 13.44, 10.02], [-6.72, 6.72, 10.2], [-6.74, 6.72, 13.21], [4.47, 8.95, 13.35], [-0.02, 0.21, 17.08], [-6.75, 6.72, 16.18], [2.25, 6.72, 7.11], [0.0, 4.48, 6.65], [0.0, 4.48, 10.02], [2.24, 6.72, 10.2], [2.21, 6.72, 13.37], [-0.02, 4.48, 13.35], [0.19, 4.47, 17.08], [2.32, 6.78, 16.53], [-2.24, 2.24, 7.11], [0.0, 8.96, 6.65], [0.0, 8.96, 10.02], [-2.24, 2.24, 10.2], [-2.25, 2.22, 13.37], [-0.01, 8.96, 13.35], [-0.02, 8.96, 16.94], [-2.33, 2.34, 16.53], [1.86, 8.44, 29.1], [3.76, 7.92, 27.19], [1.86, 8.44, 25.22], [3.75, 7.92, 23.28], [1.88, 8.44, 21.31], [3.79, 7.9, 19.43], [-1.59, 3.27, 29.1], [0.31, 2.75, 27.19], [-1.59, 3.27, 25.22], [0.31, 2.74, 23.28], [-1.57, 3.22, 21.33], [0.31, 2.71, 19.32], [0.48, 10.85, 29.1], [-2.1, 1.37, 27.19], [0.48, 10.85, 25.22], [-2.11, 1.38, 23.28], [0.48, 10.88, 21.31], [-2.11, 1.35, 19.08], [-0.55, 7.06, 29.1], [1.34, 6.54, 27.19], [-0.55, 7.06, 25.22], [1.35, 6.54, 23.28], [-0.55, 7.03, 21.31], [1.32, 6.55, 19.09], [-2.97, 5.68, 29.1], [-1.07, 5.16, 27.19], [-2.97, 5.68, 25.22], [-1.07, 5.16, 23.28], [-2.98, 5.73, 21.33], [-1.09, 5.13, 19.43], [-5.38, 4.3, 29.1], [-3.48, 3.78, 27.19], [-5.38, 4.3, 25.22], [-3.48, 3.78, 23.28], [-5.38, 4.29, 21.32], [-3.47, 3.82, 19.43], [-3.31, 11.89, 29.1], [-1.42, 11.37, 27.19], [-3.31, 11.89, 25.22], [-1.42, 11.37, 23.28], [-3.27, 11.9, 21.33], [-1.39, 11.36, 19.09], [-1.93, 9.47, 29.1], [-0.04, 8.96, 27.19], [-1.93, 9.47, 25.22], [-0.04, 8.96, 23.25], [-1.96, 9.47, 21.31], [-0.04, 8.96, 19.55], [-4.35, 8.09, 29.1], [-2.45, 7.58, 27.19], [-4.35, 8.09, 25.22], [-2.45, 7.57, 23.28], [-4.34, 8.1, 21.32], [-2.44, 7.6, 19.09], [-6.76, 6.71, 29.1], [-4.86, 6.2, 27.19], [-6.76, 6.71, 25.22], [-4.87, 6.21, 23.28], [-6.76, 6.72, 21.31], [-4.87, 6.24, 19.32], [-0.21, 0.85, 29.1], [-7.28, 4.82, 27.19], [-0.21, 0.85, 25.22], [-7.27, 4.82, 23.28], [-0.22, 0.85, 21.32], [-7.23, 4.82, 19.32], [-5.73, 10.51, 29.1], [-3.83, 9.99, 27.19], [-5.73, 10.51, 25.22], [-3.83, 9.99, 23.28], [-5.77, 10.49, 21.33], [-3.86, 10.01, 19.43], [0.82, 4.65, 29.1], [-6.24, 8.61, 27.19], [0.83, 4.65, 25.22], [-6.25, 8.61, 23.28], [0.82, 4.66, 21.32], [-6.29, 8.61, 19.32]], "largest_force_eV_per_A": 0.033}, "run_times": ["structure search with the learned potential PET-MAD and D3 (118 atoms): 128 s on 16 vCPUs (AMD EPYC).", "r²SCAN+rVV10 relaxation of a slab in our DFT code, 3 runs (40 to 118 atoms): 129 to 414 s each on 16 vCPUs (Intel Xeon).", "r²SCAN+rVV10 single point of a slab in our DFT code, 3 runs (40 to 118 atoms): 20 to 492 s each on 16 vCPUs (AMD EPYC, Intel Xeon)."]}